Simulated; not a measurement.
{"formula": "Sc2CoCu", "space_group": "P4/mmm", "property": "magnetic moments under pressure", "method": {"name": "r²SCAN, from cells of slightly less and more volume with the shape and atoms relaxed, at 0 K", "program": "dft", "known_error": "In our tests of r²SCAN on three strongly magnetic metals, the net moment's fall with pressure was within 12% of the measured one in two of them, but three times too small in YFe₂, and in 29 crystals whose d ln m/d ln V was 1 or more, another meta-GGA found no magnetic order in half, and typically differed by a factor of two in the rest."}, "notes": ["The remaining notes are on the crystal's structure and ground state.", "r²SCAN puts the magnetic metals Cr, Fe and Co too low in energy beside many of their compounds, so one that has been made can seem unstable, most of all where that element is among its competing phases.", "r²SCAN can give a metal moments that are too large, or that the real one lacks, and can choose the wrong order."], "caution": "The crystal's structure or ground state is in some doubt; see the notes after the results.", "structure": {"cell": {"a": 4.494, "c": 3.239}, "sites": [["Sc", "2e", 0, 0.5, 0.5], ["Co", "1a", 0, 0, 0], ["Cu", "1c", 0.5, 0.5, 0]], "relaxed_in": "r²SCAN", "starting_structure": "a calculated one from the Alexandria database"}, "values": {"log_moment_slope_with_log_volume": 1.54, "hydrostatic_bulk_modulus_GPa": 94.5}, "ground_state": {"method": "r²SCAN", "program": "dft", "energy_above_hull_meV_per_atom": 29, "magnetic_order": "ferromagnetic"}, "notes_on_the_results": {"notes": ["With 2% less and more volume (steps of 0.02 in ln V), and the shape and atoms relaxed, in the same magnetic order, the pressure changes by +1.97 and −1.81 GPa, which is a bulk modulus of 94.5 GPa. Each 1% of volume changes a by 0.32% and c by 0.35%.", "The integral of the spin density's size, which is 0.56 μB per atom, changes by −3.16% when squeezed and by +2.99% when stretched, so d ln m/d ln V is 1.54. The net moment changes by −0.020 and +0.020 μB per formula unit.", "The remaining notes are on the crystal's structure and ground state.", "The crystal lies 29 meV per atom above another structure of this formula, one from Alexandria in space group P4/mmm too but with its atoms arranged differently."]}, "run_times": {"this_property": ["r²SCAN relaxation in a fixed cell, 5 runs (4 atoms, 3,146 k-points, spin-polarised, 1 step): 11 to 28 s each on 16 vCPUs (Intel Xeon), summing to 77 s."]}}